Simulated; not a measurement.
{"material": "amorphous SiO₂/largely crystalline HfO₂ with an oxide layer of Mg, at 3.6×10¹⁴ cations/cm²", "family": "thinner and thicker dipole layers between amorphous silica and largely crystalline hafnia", "design": {"dopant": "Mg", "codopant": null, "share": 50, "cations": 4}, "added_cations_1e14_per_cm2": {"Mg": 3.63}, "method": "Learned potentials made this structure. NEP89 quenched the two films, and PET-MAD relaxed them, and then, with every mass set to 25 u, melted the middle of the stack at 5000 K, held it at 3200 K for 4.5 ps, cooled it to 1400 K in 9 ps and then to 100 K, and relaxed it. r²SCAN at 500 eV (PAW, Γ point, dipole correction) then relaxed it for up to 12 steps, towards 0.12 eV/Å. Atoms tagged 0 stayed where the potentials put them, and those tagged 2 moved as one body. The undoped stacks' and crystalline oxides' values were calculated beforehand in the DFT code, with the same PAW files. A threshold shift is the vacuum step of a blank, which is the same stack with a layer of HfO₂, less this stack's. The blank's layer has as many cations as this one. What HSE06 adds to the blank is taken from a blank with eight. No cell was tested for whether bonds still join the silica to the hafnia.", "check_against_measurements": "At this dose the method failed its check. With La, Al and Y, mean shifts from the blank were 0.165 V off, where predicting no shift gives 0.166, though the three came out in the measured order. From the stack with no layer, which wasn't the check's zero, they were 0.05 V off. The measured values were interpolated or scaled from other doses, and the other elements and quantities are unchecked at this one. Measured with Mg alone, in other stacks: −0.2 V (Ritzenthaler et al., ICICDT 2015) and −0.5 V (Sato et al., VLSI Symposium 2008), both at unknown doses.", "limits": "There is no silicon channel, gate metal or fixed charge, and the layer was put at the interface by hand. The potentials have no explicit long-range electrostatics. PET-MAD's energies favour large dipoles more than r²SCAN's do, so it probably exaggerates differences between layers. The slab's free faces can set its gap. The melt's height is fixed by an assumed volume for each oxide, which the added thickness mostly repeats.", "note": "This is one small glass. Its step scatters from glass to glass by 0.6 to 1.2 V, depending on the layer, so only the mean of many is a prediction. A state's shares are as the DFT code divides it among the atoms, and another division would give other shares.", "zero_of_the_shifts": "The blank only adds HfO₂ to HfO₂, which should shift nothing, yet its vacuum step lies 0.21 ± 0.05 V from that of the stack with no layer, for an unknown cause. So the zero of these shifts is unsure by about that much, and those from the blank were mostly more negative than the measured ones.", "threshold_shift_of_all_cells_V": {"mean": -0.235, "standard_error": 0.078, "cells": 127, "mean_from_the_stack_with_no_layer": -0.021}, "r2SCAN": {"vacuum_step_hafnia_less_silica_eV": -1.337, "slab_gap_eV": 4.422, "highest_filled_state_shares": {"O": 0.96, "Si": 0.0, "Hf": 0.04, "Mg": 0.0}, "lowest_empty_state_shares": {"O": 0.41, "Si": 0.0, "Hf": 0.59, "Mg": 0.01}, "threshold_shift_V": -0.501, "largest_force_left_eV_per_angstrom": 0.796, "dopants": {"Mg": {"effective_coordination_number": 4.31, "oxygen_bond_angstrom": 2.017, "share_of_its_oxygens_on_Si": 0.4, "share_of_its_oxygens_on_Hf": 0.8}}, "Si_O_Si_bridges": 45, "oxygens_on_one_Si": 7, "O_O_bonds": 0}, "structure_from_the_learned_potentials": {"cell_angstrom": [10.5, 10.5, 27.0], "elements": "O Si Si O O Si Si O O Si O O O O O O Si Si O O O O O Si O O O O O Si O O Si Si Si O O O O O Si O Si O O Si O Si O O O O O O Si Si Si O Si O Si O O O O O Si Si Si O O O O O O O Hf O O Hf Hf O Hf O Hf O O Hf O O O Hf O O Hf O Hf O O Hf O O O O Hf O O O Hf Hf O O O Hf O Hf O Hf O O O Hf O Hf O Hf O O O Hf O O Hf O O Hf O Hf O O O Hf O O O Mg O O Mg O Mg Mg", "tags": "01110110100100100000110011110000010110001101001101000110001101001101100012212112121121211212222111121122221221122221211121122112121112212211212211111111", "positions_angstrom": [[3.617, 1.126, 7.262], [0.55, 0.51, 11.356], [8.291, 1.33, 11.871], [8.189, 0.885, 10.289], [2.63, 7.328, 5.436], [6.881, 7.049, 11.75], [3.364, 1.764, 11.304], [6.095, 4.151, 5.672], [0.344, 7.155, 14.554], [1.507, 3.139, 6.058], [9.418, 0.23, 5.889], [1.88, 8.14, 9.858], [2.141, 4.634, 5.819], [0.182, 6.115, 5.881], [6.362, 3.201, 10.066], [10.441, 2.784, 5.726], [6.279, 2.517, 5.863], [1.749, 6.162, 6.212], [7.219, 9.412, 6.741], [8.988, 1.961, 7.812], [4.624, 0.729, 11.79], [9.826, 0.922, 12.425], [2.459, 2.173, 5.162], [8.832, 9.543, 6.842], [8.818, 4.656, 10.175], [7.178, 0.76, 12.872], [5.394, 6.658, 10.949], [4.694, 5.83, 13.651], [9.32, 8.074, 6.446], [2.61, 7.685, 8.531], [4.846, 8.746, 6.202], [6.202, 2.205, 7.462], [6.778, 5.261, 6.663], [1.578, 8.134, 14.096], [9.443, 6.507, 6.817], [0.173, 1.115, 9.887], [8.205, 2.922, 11.928], [1.699, 2.822, 7.653], [9.465, 6.393, 8.449], [7.808, 2.2, 5.411], [1.018, 7.954, 11.183], [4.158, 8.939, 10.645], [3.26, 8.761, 5.979], [0.038, 6.689, 10.92], [5.09, 1.649, 5.146], [9.194, 1.832, 6.187], [3.056, 1.545, 9.719], [5.057, 9.603, 11.85], [9.324, 9.931, 8.341], [8.056, 7.121, 10.631], [3.969, 6.852, 8.845], [2.619, 8.9, 7.457], [6.53, 4.688, 8.163], [0.336, 9.406, 11.382], [7.543, 4.005, 10.945], [3.077, 2.262, 8.289], [6.088, 8.315, 7.108], [6.265, 6.781, 6.618], [9.243, 6.217, 10.028], [1.954, 1.091, 11.923], [3.602, 1.123, 5.631], [6.838, 5.117, 11.861], [8.343, 5.433, 6.318], [1.749, 6.509, 7.819], [1.205, 9.694, 14.407], [7.193, 7.137, 13.354], [5.746, 3.326, 8.54], [9.274, 0.893, 9.054], [4.949, 7.744, 9.826], [5.972, 8.356, 8.741], [3.092, 10.142, 5.129], [4.138, 3.494, 8.389], [9.304, 5.418, 15.445], [0.222, 7.777, 19.848], [0.27, 9.528, 21.803], [6.641, 9.55, 18.169], [1.636, 9.527, 20.328], [4.873, 9.488, 13.506], [1.65, 2.382, 18.231], [6.885, 2.52, 20.346], [5.584, 7.615, 17.57], [5.474, 0.775, 19.858], [5.668, 0.918, 14.106], [6.358, 2.362, 18.211], [9.477, 4.271, 21.438], [4.181, 9.175, 17.394], [8.329, 9.524, 21.868], [0.905, 5.542, 15.859], [8.986, 2.104, 14.741], [7.996, 4.27, 20.06], [6.435, 8.778, 11.577], [6.885, 6.021, 20.346], [3.072, 9.525, 21.862], [8.331, 6.024, 21.868], [1.636, 2.526, 20.325], [6.366, 0.47, 15.898], [8.606, 7.336, 14.982], [3.724, 3.254, 11.668], [1.906, 7.746, 12.543], [6.888, 9.522, 20.342], [9.353, 0.099, 16.673], [4.145, 3.451, 17.03], [5.515, 2.52, 21.818], [5.469, 4.27, 19.86], [1.635, 6.027, 20.328], [2.751, 7.777, 20.044], [6.735, 6.053, 18.292], [7.999, 7.772, 20.055], [9.475, 7.773, 21.438], [5.795, 4.282, 17.779], [1.11, 1.041, 16.043], [5.471, 7.766, 19.859], [8.33, 2.52, 21.871], [9.477, 0.773, 21.437], [5.516, 6.018, 21.819], [5.361, 0.62, 17.657], [0.219, 4.275, 19.846], [2.352, 2.704, 16.431], [8.804, 9.288, 14.478], [9.006, 7.896, 16.799], [0.272, 2.526, 21.804], [9.95, 0.352, 14.753], [6.578, 7.93, 15.836], [4.218, 4.274, 21.44], [5.514, 9.522, 21.809], [2.482, 9.756, 16.382], [1.307, 9.544, 17.977], [2.753, 0.774, 20.042], [9.074, 2.652, 17.764], [4.218, 7.773, 21.44], [6.752, 4.125, 15.996], [3.655, 0.942, 16.37], [10.416, 1.264, 17.843], [2.749, 4.279, 20.044], [0.271, 6.024, 21.804], [8.761, 3.53, 16.019], [0.224, 0.78, 19.846], [4.219, 0.773, 21.439], [1.142, 6.303, 17.589], [2.601, 4.484, 15.24], [8.002, 0.772, 20.051], [4.636, 4.542, 15.095], [3.072, 2.525, 21.855], [3.072, 6.027, 21.859], [2.784, 7.992, 15.189], [0.046, 7.899, 17.919], [4.937, 2.708, 14.255], [0.454, 3.624, 16.185], [5.364, 7.618, 14.266], [4.77, 5.973, 16.673], [7.774, 9.524, 16.517], [4.806, 4.848, 11.92]]}, "structure_after_r2SCAN": {"cell_angstrom": [10.5, 10.5, 27.0], "elements": "O Si Si O O Si Si O O Si O O O O O O Si Si O O O O O Si O O O O O Si O O Si Si Si O O O O O Si O Si O O Si O Si O O O O O O Si Si Si O Si O Si O O O O O Si Si Si O O O O O O O Hf O O Hf Hf O Hf O Hf O O Hf O O O Hf O O Hf O Hf O O Hf O O O O Hf O O O Hf Hf O O O Hf O Hf O Hf O O O Hf O Hf O Hf O O O Hf O O Hf O O Hf O Hf O O O Hf O O O Mg O O Mg O Mg Mg", "tags": "01110110100100100000110011110000010110001101001101000110001101001101100012212112121121211212222111121122221221122221211121122112121112212211212211111111", "positions_angstrom": [[3.617, 1.126, 7.262], [0.448, 0.389, 11.37], [8.163, 1.16, 11.776], [8.125, 0.903, 10.175], [2.63, 7.328, 5.436], [6.653, 6.762, 11.672], [3.252, 1.634, 11.302], [6.095, 4.151, 5.672], [0.299, 6.542, 14.318], [1.507, 3.139, 6.058], [9.418, 0.23, 5.889], [1.702, 8.123, 9.762], [2.141, 4.634, 5.819], [0.182, 6.115, 5.881], [6.298, 3.129, 10.066], [10.441, 2.784, 5.726], [6.279, 2.517, 5.863], [1.749, 6.162, 6.212], [7.219, 9.412, 6.741], [8.988, 1.961, 7.812], [4.521, 0.619, 11.675], [9.684, 0.787, 12.422], [2.459, 2.173, 5.162], [8.832, 9.543, 6.842], [8.748, 4.523, 10.19], [7.017, 0.323, 12.489], [5.21, 6.395, 10.865], [4.349, 5.454, 13.624], [9.32, 8.074, 6.446], [2.61, 7.685, 8.531], [4.846, 8.746, 6.202], [6.202, 2.205, 7.462], [6.778, 5.261, 6.663], [1.418, 7.666, 13.979], [9.443, 6.507, 6.817], [0.129, 1.067, 9.922], [8.038, 2.753, 12.001], [1.699, 2.822, 7.653], [9.465, 6.393, 8.449], [7.808, 2.2, 5.411], [0.906, 7.856, 11.099], [3.942, 8.847, 10.6], [3.26, 8.761, 5.979], [-0.082, 6.586, 10.899], [5.09, 1.649, 5.146], [9.194, 1.832, 6.187], [2.963, 1.537, 9.706], [4.896, 9.503, 11.77], [9.324, 9.931, 8.341], [7.912, 6.914, 10.648], [3.969, 6.852, 8.845], [2.619, 8.9, 7.457], [6.53, 4.688, 8.163], [0.202, 9.29, 11.396], [7.481, 3.86, 10.969], [3.077, 2.262, 8.289], [6.088, 8.315, 7.108], [6.265, 6.781, 6.618], [9.148, 6.104, 10.001], [1.859, 0.935, 11.936], [3.602, 1.123, 5.631], [6.737, 4.958, 11.878], [8.343, 5.433, 6.318], [1.749, 6.509, 7.819], [0.818, 9.114, 14.451], [6.691, 6.957, 13.268], [5.746, 3.326, 8.54], [9.27, 0.888, 9.026], [4.979, 7.739, 9.886], [5.972, 8.356, 8.741], [3.092, 10.142, 5.129], [4.138, 3.494, 8.389], [8.82, 4.931, 15.162], [-0.332, 7.193, 19.751], [-0.283, 8.944, 21.706], [6.139, 8.946, 18.118], [1.083, 8.943, 20.231], [4.795, 9.343, 13.415], [1.065, 1.913, 18.11], [6.331, 1.936, 20.25], [5.062, 7.048, 17.492], [4.92, 0.191, 19.761], [5.801, 0.643, 14.085], [5.835, 1.8, 18.12], [8.923, 3.687, 21.342], [3.694, 8.636, 17.355], [7.775, 8.94, 21.771], [0.406, 4.97, 15.598], [7.973, 1.337, 14.715], [7.443, 3.686, 19.963], [6.12, 8.493, 11.268], [6.331, 5.437, 20.249], [2.518, 8.941, 21.766], [7.777, 5.44, 21.771], [1.082, 1.942, 20.228], [5.942, -0.113, 15.888], [7.977, 6.807, 14.915], [3.566, 3.113, 11.749], [1.835, 7.565, 12.408], [6.335, 8.938, 20.245], [8.9, -0.482, 16.548], [3.634, 2.96, 16.892], [4.961, 1.936, 21.722], [4.916, 3.686, 19.763], [1.081, 5.443, 20.231], [2.197, 7.193, 19.947], [6.202, 5.497, 18.206], [7.446, 7.188, 19.958], [8.921, 7.189, 21.341], [5.287, 3.716, 17.675], [0.625, 0.508, 15.959], [4.917, 7.182, 19.762], [7.776, 1.936, 21.775], [8.924, 0.19, 21.34], [4.962, 5.435, 21.722], [4.862, 0.043, 17.594], [-0.334, 3.692, 19.75], [1.852, 2.182, 16.333], [8.496, 8.688, 14.323], [8.531, 7.346, 16.689], [-0.281, 1.942, 21.707], [9.503, -0.224, 14.668], [6.101, 7.4, 15.767], [3.664, 3.69, 21.343], [4.961, 8.939, 21.712], [2.034, 9.257, 16.33], [0.81, 8.969, 17.89], [2.2, 0.19, 19.945], [8.589, 2.101, 17.555], [3.665, 7.189, 21.343], [6.33, 3.656, 15.956], [3.115, 0.453, 16.489], [9.914, 0.699, 17.743], [2.196, 3.695, 19.947], [-0.283, 5.44, 21.708], [8.277, 2.993, 15.839], [-0.329, 0.196, 19.749], [3.666, 0.189, 21.342], [0.609, 5.695, 17.352], [2.135, 3.925, 15.076], [7.448, 0.189, 19.955], [4.161, 4.07, 14.956], [2.519, 1.942, 21.758], [2.519, 5.443, 21.763], [2.672, 7.662, 15.013], [-0.422, 7.3, 17.797], [4.668, 2.209, 14.254], [-0.099, 3.002, 15.808], [4.787, 7.37, 14.178], [4.266, 5.439, 16.57], [7.301, 8.969, 16.549], [4.614, 4.706, 11.818]]}, "run_times": ["melt and quench of 2 cells with the learned potential PET-MAD, 64 runs (152 atoms): 2,771 to 5,399 s each on 4 vCPUs (AMD EPYC, Intel Xeon).", "r²SCAN relaxation, 128 runs (152 atoms): 72 to 537 s each on 16 vCPUs (AMD EPYC, Intel Xeon).", "HSE06 single point, 4 runs (152 atoms): 340 to 747 s each on 16 vCPUs (AMD EPYC, Intel Xeon)."]}